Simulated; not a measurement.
{"formula": "HfNbRu2", "space_group": "Pmma", "property": "relaxed structure and formation energy", "method": {"name": "r²SCAN", "program": "dft", "known_error": "On alloys and other crystals with few anions or none in our tests, it missed measured formation enthalpies by 0.05 eV per atom and volumes by 1.5% on average. Its competing phases and elements may have used any of our builds. Put on one zero, their energies agreed within 0.13 meV per atom in nine of ten, but about one magnetic run in fifty ended in another state."}, "notes": ["A learned potential took the relaxation's first steps, and DFT finished it. No distortion of lower symmetry was looked for, except any that an order of spins or orbitals brings, so the crystal may be unstable against one.", "The values with spin–orbit coupling rest on a further run, with no atom moved and the spins started along c. All the others leave it out.", "The hull is built from a list of measured and predicted phases of these elements, in the same method. Most of those were relaxed by a learned potential and then loosely by DFT, which in a few left the potential's cell as it was.", "In our tests the cohesive energies of 22 transition metals missed by 0.4 eV per atom on average, and a compound carries its elements' errors in proportion.", "The states at the Fermi level are averaged over about 0.1 eV.", "A label such as Ru1 counts that element's sites, in the structure's order.", "The formation energy is relative to hcp Hf, bcc Nb and hcp Ru."], "caution": "Some of these results are doubtful; see the notes after them.", "values": {"formation_energy_eV_per_atom": -0.535, "energy_above_hull_meV_per_atom": 52, "cohesive_energy_eV_per_atom": 6.88, "band_gap_eV": 0.0, "states_at_fermi_level_per_eV_per_atom": 0.71, "unenhanced_sommerfeld_coefficient_mJ_per_K2_per_mol_of_atoms": 1.68, "density_g_per_cm3": 12.06, "volume_Å3_per_atom": 16.3, "magnetic_order": "ferromagnetic", "kind_of_order_is_decided_in_this_method": false, "net_moment_μB_per_formula_unit": 0.33, "formation_energy_with_spin_orbit_eV_per_atom": -0.54, "band_gap_with_spin_orbit_eV": 0.0, "states_at_fermi_level_with_spin_orbit_per_eV_per_atom": 0.72, "dimensions_of_bonding": 3, "is_polar": false, "nearest_neighbours_Å": {"Nb–Ru": 2.72, "Hf–Ru": 2.74}, "neighbours": {"Hf": "8 Ru (2 at 2.74, 4 at 2.77 and 2 at 2.81 Å), 4 Hf (2 at 3.20 and 2 at 3.23 Å) and 2 Nb at 3.22 Å", "Nb": "8 Ru (2 at 2.72, 4 at 2.77 and 2 at 2.79 Å), 4 Nb (2 at 3.11 and 2 at 3.20 Å) and 2 Hf at 3.22 Å", "Ru1": "6 Nb (2 at 2.72 and 4 at 2.77 Å), 2 Hf at 2.74 Å and 6 Ru (2 at 3.17 and 4 at 3.20 Å)", "Ru2": "6 Hf (4 at 2.77 and 2 at 2.81 Å), 2 Nb at 2.79 Å and 6 Ru (2 at 3.17, 2 at 3.20 and 2 at 3.24 Å)"}, "lowest_mixture_of_other_formulas": [{"formula": "NbRu", "space_group": "Immm", "share_of_atoms": 0.5, "formation_energy_eV_per_atom": -0.309, "structure_is_by_analogy": true}, {"formula": "HfRu", "space_group": "Pm-3m", "share_of_atoms": 0.5, "formation_energy_eV_per_atom": -0.864, "structure_is_from": "the Materials Project"}], "energy_above_that_mixture_meV_per_atom": 52}, "structure": {"cell": {"a": 4.513, "b": 3.196, "c": 9.038}, "sites": [["Hf", "2e", 0.25, 0, 0.1277], ["Nb", "2e", 0.25, 0, 0.6187], ["Ru", "2f", 0.25, 0.5, 0.3745], ["Ru", "2f", 0.25, 0.5, 0.8714]], "relaxed_in": "r²SCAN", "before_relaxation": {"source": "a calculated one from the Alexandria database", "space_group": "Pmma", "cell": {"a": 4.547, "b": 3.165, "c": 9.196}, "sites": [["Hf", "2e", 0.25, 0, 0.1259], ["Nb", "2e", 0.25, 0, 0.6178], ["Ru", "2f", 0.25, 0.5, 0.367], ["Ru", "2f", 0.25, 0.5, 0.8723]]}}, "notes_on_the_results": {"notes": ["Another structure of this formula, one from the Materials Project in space group Fm-3m, lies 10 meV per atom above the crystal.", "The magnetic order is undecided, since the lowest states are too close to rank with confidence. DFT often gives a metal weak moments that the real one lacks, so this one's may not be real."]}, "run_times": {"relaxation_and_ground_state": ["The learned potential PET-MAD, first guess at the structure, which DFT may not use (8 atoms): 9 s on 4 vCPUs (AMD EPYC).", "r²SCAN single point, 6 runs (8 atoms): from 11 s (64 k-points, spin-polarised) to 28 s (240 k-points, spin-polarised, light settings) on 4 vCPUs, summing to 2.1 min.", "r²SCAN single point, 8 runs (spin-polarised): from 12 s (16 atoms, 120 k-points, light settings) to 75 s (32 atoms, 60 k-points, light settings) on 16 vCPUs, summing to 3.8 min.", "r²SCAN relaxation, 2 runs (8 atoms, spin-polarised): 22 s (288 k-points, 7 steps) and 35 s (640 k-points, 5 steps) on 16 vCPUs (Intel Xeon).", "r²SCAN single point (8 atoms, 240 k-points, spin-polarised, light settings): 5.1 min on 4 vCPUs (Intel Xeon).", "r²SCAN single point, 3 runs (16 atoms, spin-polarised, light settings): from 28 s to 60 s (both of those: 120 k-points) on 16 vCPUs, summing to 2.2 min.", "r²SCAN single point with band energies (8 atoms, 640 k-points, bands at 296 k-points, spin-polarised): 36 s on 16 vCPUs (Intel Xeon).", "r²SCAN single point with density of states (8 atoms, 180 k-points, 1,440-point k-mesh for the density of states, spin-polarised): 26 s on 16 vCPUs (Intel Xeon).", "r²SCAN+SOC single point with density of states (8 atoms, 180 k-points, 1,440-point k-mesh for the density of states): 78 s on 16 vCPUs (Intel Xeon).", "Together these used 3.0 vCPU-hours."]}}